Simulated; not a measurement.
{"formula": "Mg2RhAu", "space_group": "P4/mmm", "property": "orbital make-up of the electronic states", "method": {"name": "r²SCAN, with Löwdin's projections of the states", "program": "our DFT code", "known_error": "In our tests on 61 crystals, our DFT code and VASP agreed within 0.05 eV on a centre and 1 point on a share nine times in ten, but another choice of orbitals often changes a share by 10 to 60% of itself, and typically moves a centre by 0.1 eV, or by 0.3 for an early metal's d and 0.7 for a metal's p."}, "notes": ["Our DFT code projects the states on free atoms' orbitals, made orthogonal by Löwdin's method, and our own script averages over energy, so counts and shares are approximate.", "A shell's centre is the mean energy of the middle 80% of its filled states, over all its element's atoms, and its marks are the means around their 10% and 90% points. Its count includes its share of the bonds, so a formally empty shell has one too.", "Energies are from the Fermi level, and states are counted down to −12 eV. A shell may have gaps between its marks, so its centre is a mean and needn't be a level. Weight in a distant band can pull a mark far out, and the centre too.", "Densities of states are of both spins, and are converged to about 5%, except beside narrow peaks and in dips. Those at the Fermi level are averaged over about 0.1 eV, so beside a steep edge they take in its tail.", "These states are calculated without spin–orbit coupling, which would split Au 5d."], "caution": "Some of these results are doubtful; see the notes after them.", "values": {"filled_shells": {"Rh 4d": {"electrons_per_atom": 8.9, "centre_eV": -2.1, "lower_mark_eV": -3.6, "upper_mark_eV": -1.2}, "Au 5d": {"electrons_per_atom": 9.8, "centre_eV": -5.22, "lower_mark_eV": -6.1, "upper_mark_eV": -3.8}}, "states_at_the_fermi_level_per_eV_per_atom": 0.26, "mean_states_per_eV_per_atom_in_ranges_from_the_fermi_level": {"−1.5 to 0 eV": 0.55, "−0.3 to 0 eV": 0.25, "0 to 0.3 eV": 0.28, "0 to 1.5 eV": 0.32}, "shares_at_the_fermi_level_percent": {"Rh 4d": 36, "Au 5d": 3, "the rest": 61}, "states_at_the_fermi_level_per_eV_per_atom_of_its_element": {"Rh 4d": 0.38, "Au 5d": 0.034}}, "structure": {"cell": {"a": 3.238, "c": 6.075}, "sites": [["Mg", "2g", 0, 0, 0.234], ["Rh", "1c", 0.5, 0.5, 0], ["Au", "1d", 0.5, 0.5, 0.5]], "relaxed_in": "r²SCAN", "starting_structure": "a calculated one from the Open Quantum Materials Database"}, "ground_state": {"method": "r²SCAN", "program": "our DFT code", "energy_above_hull_meV_per_atom": 0, "magnetic_order": "none"}, "notes_on_the_results": {"notes": ["Within 1.5 eV of the Fermi level the density of states, per eV and atom and averaged over about 0.1 eV, is highest (1.57) at the lower end of that range. Within 1.5 eV of the Fermi level it is lowest (0.24) at −0.10 eV.", "The rest of the states lies in shells that aren't named, such as most elements' outer s, or in no orbital, as between the atoms. At the Fermi level it is so large that the named shells are a poor description. Most metals' empty p shells aren't projected on, so their neighbours' counts and shares take in part of that weight.", "The remaining notes are on the crystal's structure and ground state.", "Learned potentials relaxed some other structures of this formula and put them higher, and DFT didn't calculate them, so one may still be lower."]}, "run_times": {"this_property": ["Our DFT code, r²SCAN single point with density of states (4 atoms, 726 k-points, 4,400-point k-mesh for the density of states): 19 s on 4 vCPUs (AMD EPYC)."]}}